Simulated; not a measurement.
{"formula": "Ta3B4", "space_group": "Immm", "property": "surface energy and work function", "of": {"face": "(0 1 1)", "terminations": ["B, with B at 0.22 Å and B at 0.63 Å beneath it as cut", "Ta, with Ta at 0.59 Å and Ta at 1.18 Å beneath it as cut"]}, "method": {"name": "r²SCAN on a slab", "program": "dft", "known_error": "In our r²SCAN tests, work functions were 0.2 eV too low on average and up to 0.7 (37 faces of 16 crystals), and five elements' mean surface energies within 21% of measurement; compounds' are untested."}, "notes": ["The surface stress is rough: in our test on one face of a metal, it went from 0.8 to 1.9 N/m with the mesh and the thickness.", "The cut breaks 57.6 Ta–B (2.36 to 2.54 Å) and 22.2 Ta–Ta (2.91 to 3.29 Å) bonds per nm², for the two new faces together.", "The slab's two sides differ, so its energy and stress are their means, and any pair of numbers is in the order of the terminations.", "The slab is bare and stoichiometric. A learned potential (PET-OMat) chose its cut and starting positions, from which r²SCAN relaxed it, with its middle held. A reconstruction may have been missed, and no other thickness was tried.", "The values leave out spin–orbit coupling."], "structure": {"cell": {"a": 3.134, "b": 3.285, "c": 14.01}, "sites": [["Ta", "2a", 0, 0, 0], ["Ta", "4j", 0.5, 0, 0.1852], ["B", "4i", 0, 0, 0.4358], ["B", "4j", 0.5, 0, 0.3666]], "relaxed_in": "r²SCAN", "starting_structure": "a calculated one from the Materials Project", "slab": {"atoms": 28, "thickness_A": 12.8, "surface_cell": {"a": 3.13, "b": 7.36, "gamma": 77.7}}}, "values": {"mean_surface_energy_J_per_m2": 3.7, "work_function_eV": [5.52, 4.33], "mean_tensile_surface_stress_averaged_over_directions_N_per_m": 3.1, "outer_atoms_move_out_from_slab_middle_A": [{"B": -0.23}, {"Ta": -0.08}]}, "ground_state": {"method": "r²SCAN", "program": "dft", "energy_above_hull_meV_per_atom": 0, "magnetic_order": "none"}, "notes_on_the_results": {"notes": ["Another cut of this face gives 3.82 J/m², as the mean of its two sides."]}, "run_times": {"this_property": ["The learned potential PET-OMat, first guess at the structure, which DFT may not use (7 atoms): 8 s on 4 vCPUs (AMD EPYC).", "The learned potential PET-OMat, screening and relaxations of candidate slabs, 3 runs (at most 112 atoms): from 27 s (1 face) to 2.3 min (14 faces) on 16 vCPUs, summing to 3.3 min.", "r²SCAN relaxation in a fixed cell, 4 runs (cell with vacuum): from 10 s (14 atoms, 132 k-points, 5 steps) to 1.8 min (56 atoms, 36 k-points, 7 steps) on 16 vCPUs (AMD EPYC), summing to 3.1 min.", "r²SCAN single point, 8 runs: from 12 s (14 atoms, 306 k-points, cell with vacuum) to 88 s (56 atoms, 72 k-points, cell with vacuum) on 16 vCPUs (AMD EPYC), summing to 4.4 min.", "Together these used 2.9 vCPU-hours.", "These runs were for 4 cuts of its faces together."]}}